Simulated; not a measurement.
{"formula": "Na2Y(CO3)2(OH)", "space_group": "C2/c", "property": "relaxed structure and formation energy", "method": {"name": "r²SCAN+rVV10", "program": "dft", "known_error": "On molecular and organic crystals with hydrogen in our tests, none with a Hubbard U, it put 14 formation energies 0.1 eV per atom below their measured enthalpies, and made volumes 5% too small, on average. Its competing phases and elements may have used any of our builds. Put on one zero, their energies agreed within 0.13 meV per atom in nine of ten, but about one magnetic run in fifty ended in another state."}, "notes": ["A learned potential took the relaxation's first steps, and DFT finished it. No distortion of lower symmetry was looked for, except any that an order of spins or orbitals brings, so the crystal may be unstable against one.", "The hull is built from a list of measured and predicted phases of these elements, in the same method. Most of those were relaxed by a learned potential and then loosely by DFT, which in a few left the potential's cell as it was.", "In our tests the cohesive energies of 22 transition metals missed by 0.4 eV per atom on average, and a compound carries its elements' errors in proportion.", "A label such as Na1 counts that element's sites, in the structure's order.", "Our list of phases has no other structure of this formula, so none was compared.", "The gap in r²SCAN+rVV10 is typically 20 to 30% too narrow, by our tests."], "structure": {"cell": {"a": 17.3, "b": 6.081, "c": 11.176, "beta": 95.74}, "sites": [["Na", "8f", 0.11, 0.1043, 0.381], ["Na", "8f", 0.2345, 0.0907, 0.1422], ["Y", "8f", 0.0619, 0.3407, 0.6311], ["H", "8f", 0.1014, 0.3347, 0.8817], ["C", "8f", 0.0659, 0.2042, 0.1163], ["C", "8f", 0.2104, 0.4269, 0.5781], ["O", "8f", 0.0057, 0.313, 0.0689], ["O", "8f", 0.0625, 0.2605, 0.8274], ["O", "8f", 0.0819, 0.0135, 0.0798], ["O", "8f", 0.1092, 0.3005, 0.2002], ["O", "8f", 0.152, 0.4339, 0.4937], ["O", "8f", 0.2004, 0.3075, 0.6716], ["O", "8f", 0.2285, 0.0361, 0.9311]], "relaxed_in": "r²SCAN+rVV10", "before_relaxation": {"source": "a calculated one from the Materials Project", "space_group": "C2/c", "cell": {"a": 17.711, "b": 6.191, "c": 11.486, "beta": 95.95}, "sites": [["Na", "8f", 0.1109, 0.1019, 0.3816], ["Na", "8f", 0.2341, 0.0894, 0.1423], ["Y", "8f", 0.0605, 0.3419, 0.6309], ["H", "8f", 0.1008, 0.3399, 0.8765], ["C", "8f", 0.0646, 0.2028, 0.1163], ["C", "8f", 0.2081, 0.4256, 0.5783], ["O", "8f", 0.0068, 0.3125, 0.0655], ["O", "8f", 0.0623, 0.264, 0.8245], ["O", "8f", 0.0801, 0.0114, 0.0832], ["O", "8f", 0.1061, 0.2992, 0.2001], ["O", "8f", 0.1499, 0.4309, 0.4963], ["O", "8f", 0.1982, 0.3146, 0.6729], ["O", "8f", 0.2308, 0.0284, 0.934]]}}, "values": {"formation_energy_eV_per_atom": -2.178, "energy_above_hull_meV_per_atom": 6, "cohesive_energy_eV_per_atom": 5.59, "band_gap_eV": 5.37, "gap_is_direct": false, "least_direct_gap_eV": 5.44, "density_g_per_cm3": 3.09, "volume_Å3_per_atom": 11.25, "magnetic_order": "none", "dimensions_of_bonding": 3, "is_polar": false, "nearest_neighbours_Å": {"H–O": 0.97, "C–O": 1.26, "Na–O": 2.24, "Y–O": 2.25}, "neighbours": {"Na1": "6 O at 2.24 to 2.48 Å [NaO₆ octahedron, uneven bonds, angles 71 to 110°]", "Na2": "7 O at 2.35 to 2.77 Å", "Y": "8 O at 2.25 to 2.43 Å", "H": "1 O at 0.97 Å, facing 1 O at 2.02 Å (O–H···O 160°)", "C1 and C2": "3 O at 1.26 to 1.31 Å", "O1": "1 C at 1.30 Å, 2 Y at 2.39 and 2.42 Å and 1 Na at 2.48 Å", "O2": "1 H at 0.97 Å, 2 Y at 2.25 and 2.30 Å and 1 Na at 2.42 Å", "O3 and O6": "1 C at 1.27 to 1.30 Å, 1 Y at 2.26 to 2.40 Å and 2 Na at 2.35 to 2.70 Å", "O4 and O5": "1 C at 1.28 to 1.31 Å, 2 Na (1 at 2.35 to 2.44 and 1 at 2.65 to 2.77 Å) and 1 Y at 2.36 to 2.43 Å", "O7": "1 C at 1.26 Å and 3 Na (1 at 2.24, 1 at 2.37 and 1 at 2.52 Å)"}, "shortest_distances_of_other_pairs_Å": {"Na–C": 2.9, "Na–Y": 3.32, "Y–Y": 3.58, "Na–Na": 3.59}, "lowest_mixture_of_other_formulas": [{"formula": "Na3Y(CO3)3", "space_group": "Ama2", "share_of_atoms": 0.821, "formation_energy_eV_per_atom": -2.191, "structure_is_from": "the Materials Project"}, {"formula": "Y(OH)3", "space_group": "P6_3/m", "share_of_atoms": 0.179, "formation_energy_eV_per_atom": -2.151, "structure_is_from": "the Materials Project"}], "energy_above_that_mixture_meV_per_atom": 6}, "notes_on_the_results": {"notes": ["Through its 6 O, Na1 shares a face with 1 Y, an edge with 1 Na, and corners with 3 Na (Na–O–Na 92 to 121°), 4 Y and 5 C. Through its 7 O, Na2 shares edges with 2 Na, 1 Y and 2 C, and corners with 5 Na, 3 Y and 3 C. Through its 8 O, Y shares a face with 1 Na, edges with 1 Na, 2 Y and 2 C, and corners with 7 Na and 2 C. Through its 3 O, C1 shares edges with 1 Na and 1 Y, and corners with 3 Na and 2 Y. Through its 3 O, C2 shares edges with 1 Na and 1 Y, and corners with 5 Na.", "The formation energy is relative to bcc Na, hcp Y (ferromagnetic in r²SCAN+rVV10, unlike the real metal; the moments lower that metal by about 40 meV per Y atom), H₂ molecules, graphite and O₂ molecules.", "The relaxed crystal is itself among the listed phases, one from the Materials Project, and the Materials Project or the COD lists a sample in its space group.", "No moments survive from a start with parallel spins.", "The band gap is indirect, from the zone-boundary point k = (0.5, 0.5, −0.5) to Γ. The least direct gap lies at Γ. Here k is in the reciprocal axes of the conventional cell."]}, "run_times": {"relaxation_and_ground_state": ["The learned potential PET-MAD, first guess at the structure, which DFT may not use (52 atoms): 16 s on 4 vCPUs (AMD EPYC).", "r²SCAN+rVV10 single point, 2 runs (52 atoms): 13 s (16 k-points, spin-polarised) and 16 s (72 k-points) on 16 vCPUs (AMD EPYC).", "r²SCAN+rVV10 relaxation (52 atoms, 16 k-points, 7 steps): 20 s on 16 vCPUs (AMD EPYC).", "r²SCAN+rVV10 single point with band energies, 2 runs (52 atoms, 16 k-points): 17 s (bands at 27 k-points) and 25 s (bands at 57 k-points) on 16 vCPUs (AMD EPYC).", "Together these used 25 vCPU-minutes."]}}